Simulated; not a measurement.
{"formula": "NaCa2AtO6", "space_group": "P2_1/c", "property": "refractive index and optical absorption", "method": {"name": "r²SCAN by independent particles, moved to HSE06's gap, without excitons, local fields, phonons or spin–orbit coupling", "program": "dft", "known_error": "In our tests on 54 crystals with direct gaps over 1.2 eV, it missed the refractive index measured below the gap by 3% on average, while Abbe numbers were about a quarter too high, and absorption near the edge was often only half the measured."}, "notes": ["If p, d or f levels of At form a band edge, spin–orbit coupling mixes them, which can brighten a weak or forbidden transition, though not one that parity forbids, and can shrink the spread between polarisations.", "The onsets share the error of HSE06's gap. In our tests on 150 semiconductors to which it gave 1 to 4 eV, HSE06 missed the measured gap by 0.3 eV on average, and was up to about 1 eV too narrow in ionic ones.", "The remaining notes are on the crystal's structure and ground state.", "Nearly all the compounds of At from which the hull is built are copies of like elements' compounds, so a missing competing phase is likelier than usual.", "Spin–orbit coupling, left out unless a result names it, is strong in At. In our r²SCAN tests it raised four astatides' formation energies by 0.2 eV per At atom, lowered KAtF₄'s by as much, and narrowed the astatides' gaps by up to 0.9 eV.", "The gap in r²SCAN is typically 20 to 30% too narrow, by our tests."], "structure": {"cell": {"a": 5.624, "b": 5.911, "c": 9.749, "beta": 123.35}, "sites": [["Na", "2a", 0, 0, 0], ["Ca", "4e", 0.217, 0.0585, 0.7391], ["At", "2d", 0.5, 0, 0.5], ["O", "4e", 0.1648, 0.1797, 0.4526], ["O", "4e", 0.247, 0.7284, 0.4155], ["O", "4e", 0.4042, 0.0718, 0.2755]], "relaxed_in": "r²SCAN", "starting_structure": "a guess, made by putting other elements into another crystal's structure, with its cell estimated from like compounds, by learned potentials and a fit to DFT's volumes"}, "values": {"refractive_index_at_long_wavelengths": 1.9, "electronic_permittivity": 3.62, "refractive_index_at_589_nm": 1.96, "refractive_index_at_589_nm_by_polarisation": {"along b": 1.94, "at 18° from c": 1.96, "at 51° from a": 1.98}, "birefringence_at_long_wavelengths": 0.029, "birefringence_at_589_nm": 0.036, "abbe_number": 19, "onset_of_direct_absorption_at_1_per_μm_eV": 3.52, "onset_above_band_gap_eV": 0.39, "onset_of_direct_absorption_at_10_per_μm_eV": 3.72, "direct_absorption_at_589_nm_per_μm": 0, "efficiency_of_an_ideal_solar_cell_0.5_μm_thick_by_direct_absorption_percent": 1.3}, "ground_state": {"method": "r²SCAN", "program": "dft", "energy_above_hull_meV_per_atom": 0, "magnetic_order": "none"}, "notes_on_the_results": {"notes": ["Every transition is moved up by 1.10 eV, which makes the least direct gap 3.24 eV, as in HSE06. The band gap in HSE06 is 3.14 eV, and without phonons nothing is absorbed between the two.", "The transition across r²SCAN's least direct gap, at Γ, is forbidden or nearly so: its Kane energy 2|p|²/m is under 0.01 eV. The first transition at that point whose mean Kane energy is 1 eV or more lies 0.43 eV higher.", "Some polarisation reaches 1 per μm at 3.48 eV, and at 3.58 eV all of them do, a spread of 0.10 eV. The first polarisation lies at 3° from c and the last along b, 90° apart.", "Up to 10 eV, the mean ε₂, smoothed by 0.1 eV, has peaks of 2.8 at 4.5 eV, 11 at 8.5 eV and 6.0 at 9.6 eV.", "Sunlight (AM1.5G) offers 1.2 mA/cm² above the band gap of 3.14 eV, of which a film 500 nm thick on a mirror, with no reflection at its front, absorbs 0.5 by direct transitions. With only the radiative loss of a perfect absorber with that gap, a film's efficiency would be 1.3%."]}, "run_times": {"this_property": ["HSE06 single point with band energies (20 atoms, 36 k-points, bands at 7 k-points): 73 s on 16 vCPUs (Intel Xeon).", "r²SCAN single point with independent-particle optics, 2 runs (20 atoms, 75 k-points): 60 s (1 k-point for the optics, 49 empty bands) and 15 min (79 empty bands, k·p interpolation between the k-points) on 4 vCPUs (Intel Xeon).", "Together these used 82 vCPU-minutes."]}}